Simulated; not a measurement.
{"formula": "Mo2SeS3", "space_group": "P3m1", "property": "point defect", "of": {"defect": "Se on S's site", "site": ["S", "1b", "1/3", "2/3", 0.1228]}, "method": {"name": "r²SCAN+rVV10 supercell at one k-point, searched from several starting structures in PBEsol, corrected for its size, and set against HSE06's band edges", "program": "VASP 6.6.1, with our DFT code for the band edges and the permittivity, and pydefect 0.10.1 for the correction", "known_error": "This sort of defect wasn't checked systematically, but donors' levels deeper than 0.1 eV were 0.4 eV from measured ones on average, and anion vacancies' 0.6 eV; formation energies were 0.5 eV off for Schottky and Frenkel pairs, nearly all in halides, and a like calculation of neutral oxygen vacancies was 0.8 eV off."}, "notes": ["Charges from +2 to −2 were calculated, in a supercell of 54 atoms whose images lie 9.6 Å apart. There, at one mean-value k-point, away from Γ, VASP relaxed 15 defect structures with PBEsol, and then, with r²SCAN+rVV10, the best at each charge that the defect held. A relaxation stops, often at its first step in the second functional, once it is predicted to gain under 4 meV more in the first or 8 meV in the second, and that gain is counted. One that runs out of steps may have up to 50 meV left. The size correction (after Kumagai and Oba) uses a static permittivity of 6.1 to 15.4 by axis. Of three sites it is on the one that is lowest at a charge of 0, by 0.03 and 0.05 eV in PBEsol. Its other charges were started only there, and on another site its levels may differ."], "caution": "Some of these results are doubtful; see the notes after them.", "values": {"host_band_gap_eV": 1.17, "stable_charges": [0], "transition_levels": [], "formation_energy_with_fermi_level_at_valence_band_top_eV": {"0": -0.04, "-1": 1.54}, "formation_energy_with_fermi_level_in_mid_gap_eV": -0.04, "growth_for_these_energies": {"favours_the_defect": "most", "chemical_potentials_from_elements_at_0_K_eV": {"Se": -1.13, "S": -1.49}, "in_equilibrium_with": ["the phases into which the crystal would decompose, in its place", "solid Mo₃Se₄S₂ from our own calculations"]}}, "structure": {"cell": {"a": 3.205, "c": 12.595}, "sites": [["Mo", "1a", 0, 0, 0], ["Mo", "1b", "1/3", "2/3", 0.4899], ["Se", "1a", 0, 0, 0.6252], ["S", "1a", 0, 0, 0.3682], ["S", "1b", "1/3", "2/3", 0.1228], ["S", "1b", "1/3", "2/3", 0.8773]], "relaxed_in": "r²SCAN+rVV10", "starting_structure": "a calculated one from the Materials Project"}, "ground_state": {"method": "r²SCAN+rVV10", "program": "our DFT code", "energy_above_hull_meV_per_atom": 7, "magnetic_order": "none"}, "notes_on_the_results": {"notes": ["Aligned by the mean electrostatic potential, HSE06's valence-band top lies 0.26 eV below r²SCAN+rVV10's, and its conduction-band bottom 0.08 eV above r²SCAN+rVV10's, whose gap is 0.83 eV with the supercell's settings. Unless it is said below, a deep level stays put while those edges move, so its depth changes by that edge's shift.", "The defect is neutral at every Fermi level, with no level in the gap. No negative state was found to be stable in the gap (though the crossing (0/−1) lies only 0.42 eV inside the conduction band).", "At a charge of 0, it has 3 Mo at 2.53 Å, where S had 3 Mo at 2.41 Å.", "These energies put the crystal 7 meV per atom above its competing phases of other formulas, which is within the functional's error, so it is taken as level with them, which narrows the chemical potentials' range or fixes them.", "When neutral it costs about nothing, so it mixes freely with the host.", "At a charge of −1, where it isn't stable, the last carriers may be the band's own, which only so small a cell holds near the defect. An electron that might trap itself beside it wasn't sought. Only the nearest neighbours are listed, so longer bonds may be left out.", "The remaining notes are on the crystal's structure and ground state.", "An estimate puts this formula's other structure higher. It rests on a stored DFT result in our DFT code's r²SCAN, shifted by a fit to the scale of our DFT code's r²SCAN+rVV10. Only the shift depends on a structure that a learned potential relaxed.", "At its size, the gap in r²SCAN+rVV10 is typically 20 to 40% too narrow, by our tests, and can be under half the real one."]}, "run_times": {"this_property": ["Our DFT code, r²SCAN single point, 2 runs (6 atoms): 5 s (98 k-points) and 9 s (432 k-points) on 4 vCPUs (Intel Xeon).", "Our DFT code, r²SCAN single point with band energies, 3 runs (6 atoms, 225 k-points): from 6 s (bands at 4 k-points) to 17 s (bands at 179 k-points) on 4 vCPUs, summing to 31 s.", "Our DFT code, HSE06 single point with band energies (6 atoms, 225 k-points, bands at 2 k-points): 55 s on 16 vCPUs (AMD EPYC).", "Our DFT code, HSE06 single point (6 atoms, 225 k-points): 40 s on 16 vCPUs (AMD EPYC).", "Our DFT code, r²SCAN DFPT Γ-point phonons, permittivity and Born charges with their ground state (6 atoms, 225 k-points, 225-point k-mesh for the density and further k-points of its own for the field's response): 19 s on 16 vCPUs (AMD EPYC).", "pydefect, finite-size charge corrections, 13 runs: 2 to 3 s each on 4 vCPUs (AMD EPYC), summing to 27 s.", "Its runs, timed or not, include those on the perfect crystal, and any on an element, but not those behind its hull of competing phases."]}}